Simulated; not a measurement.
{"formula": "CrBr3", "space_group": "R-3", "property": "relaxed structure and ground state", "method": {"name": "r²SCANh", "program": "dft", "in_general": "The crystal is relaxed with density functional theory in a plane-wave PAW code, using r²SCANh, a hybrid of r²SCAN with a tenth of exact exchange, with spin. DFT starts from a learned potential's guess (PET-MAD or PET-OMat) where that lies near the starting structure, and from the starting structure too where the guess goes far. A few collinear magnetic orders are tried wherever a moment survives, and the relaxation keeps the starting symmetry unless such an order lowers it. All this is at 0 K, for perfectly ordered crystals, without zero-point energy, spin–orbit coupling, a Hubbard U or long-range dispersion forces. Here r²SCAN relaxes each crystal first and searches its magnetic orders. r²SCANh then relaxes it again on a coarser k-mesh, and its energy is corrected to the usual mesh by the change that r²SCAN shows between the two. That leaves an error of about 2 meV per atom in an insulator, and up to 20 in a metal. Where both functionals give a crystal no moments and a gap of over 0.15 eV, and r²SCAN shows that the coarser mesh displaces its structure, that is corrected in the same way.", "caveats": ["It is sometimes given in P3, a subgroup of this structure's R-3."]}, "values": {"volume_Å3_per_atom": 28.23, "density_g_per_cm3": 4.29, "formation_energy_eV_per_atom": -1.161, "band_gap_eV": 2.97, "least_direct_gap_eV": 3.0, "magnetic_order": "ferromagnetic", "net_spin_moment_μB_per_formula_unit": 3.0, "largest_atomic_spin_moment_μB": 2.9}, "structure": {"cell": {"a": 6.381, "c": 19.215}, "sites": [["Cr", "6c", 0, 0, 0.1666], ["Br", "18f", -0.0222, 0.3116, 0.0921]], "relaxed_in": "r²SCANh", "starting_structure": "a measured one from the Crystallography Open Database", "before_relaxation": {"space_group": "R-3", "cell": {"a": 6.26, "c": 18.2}, "sites": [["Cr", "6c", 0, 0, 0.1667], ["Br", "18f", 0, 0.3333, 0.0887]]}}, "measured": ["Measured at an unlisted temperature: a = 6.260 Å and c = 18.200 Å (Kongelige Norske Videnskapers Selskab, Forhandlinger 5, 42, 1932; COD 1010151). Cells that old were often given in kX units, and so may be 0.2% too short. The relaxed volume is 9.7% larger. In the measured cell, the relaxed fractional coordinates put every atom within 0.16 Å of its measured place."], "notes_on_the_results": {"notes": ["Relaxed CrBr₃: space group R-3, 8 atoms in the primitive cell, 28.23 Å³ per atom, 4.29 g/cm³", "Neighbours: Cr has 6 Br at 2.51 Å [CrBr₆ octahedron, angles 86 to 93°]. Br has 2 Cr at 2.51 Å (94° apart). The shortest Cr–Cr distance is 3.68 Å.", "The strongest bonds, judged by their lengths, form layers, and the shortest contact between those is Br–Br at 4.10 Å.", "DFT ends in this structure both from the starting structure and from a learned potential's guess. Those two relaxations were in r²SCAN, from whose result r²SCANh went on.", "Formation energy: −1.161 eV per atom, from antiferromagnetic bcc Cr (space group Im-3m) and solid Br₂ (space group Cmce).", "Magnetism: undecided, since r²SCANh can't rank its best parallel and opposed orders. The results here are for the one that is ferromagnetic, with a net moment of 3.00 μB per formula unit (μ₀M = 0.310 T). The moments within atomic spheres, whose radii are about 0.4 of each atom's shortest bond and so grow with it, are Cr 2.90, Br −0.05 μB. r²SCAN searched the magnetic orders from ten collinear starts, and its best with opposed spins was then relaxed in r²SCANh too. In r²SCANh that lies 0.5 meV per Cr above parallel spins, which is too little to rank them. In r²SCAN itself, the best order with opposed spins lies 0.7 meV per Cr above parallel spins.", "r²SCAN had relaxed the crystal to 28.21 Å³ per atom.", "Band gap (r²SCANh): 2.97 eV, indirect, from Γ to a point near k = (0.2, 0.35, 1.03). Both edges belong to the majority spin. The least direct gap within one spin is 3.00 eV, at a point near k = (0.29, 0.19, 1.07). On this structure r²SCAN's gap is 2.07 eV, from the zone-boundary point k = (0.5, 0, 0.5) to a point near k = (0.2, 0.35, 1.03), and its least direct gap within one spin is 2.12 eV. Here k is in the reciprocal axes of the conventional cell."]}, "run_times": {"this_calculation": ["r²SCAN single point, 15 runs: from 4 s (8 atoms, 25 k-points, light settings) to 11 s (8 atoms, 196 k-points, spin-polarised) on 4 vCPUs (AMD EPYC), summing to 1.8 min.", "r²SCAN single point, 2 runs (spin-polarised): 6 s (32 atoms, 8 k-points, light settings) and 6 s (16 atoms, 98 k-points) on 16 vCPUs (AMD EPYC).", "r²SCAN relaxation, 4 runs (spin-polarised): from 4 s (8 atoms, 50 k-points, 7 steps) to 9 s (16 atoms, 98 k-points, 2 steps) on 16 vCPUs, summing to 22 s.", "r²SCAN relaxation (8 atoms, 50 k-points, spin-polarised, 5 steps): 11 s on 4 vCPUs (AMD EPYC).", "r²SCANh single point, 2 runs (spin-polarised): 12 s (8 atoms, 32 k-points) and 13 s (16 atoms, 16 k-points) on 16 vCPUs (AMD EPYC).", "PBEsol+U single point, 2 runs (16 k-points, spin-polarised): 4 s (8 atoms) and 5 s (16 atoms) on 4 vCPUs (AMD EPYC).", "r²SCANh single point, 2 runs (spin-polarised): 46 s (8 atoms, 32 k-points) and 85 s (16 atoms, 16 k-points) on 16 vCPUs (AMD EPYC).", "r²SCANh relaxation, 2 runs (spin-polarised, 5 steps): 35 s (8 atoms, 32 k-points) and 48 s (16 atoms, 16 k-points) on 16 vCPUs (AMD EPYC).", "r²SCAN single point with band energies, 3 runs (8 atoms, 196 k-points, spin-polarised): from 5 s (bands at 15 k-points) to 7 s (bands at 66 k-points) on 16 vCPUs (AMD EPYC), summing to 18 s.", "r²SCANh single point with band energies (8 atoms, 50 k-points, bands at 3 k-points, spin-polarised): 58 s on 16 vCPUs (AMD EPYC).", "Together these used 1.7 vCPU-hours."]}}